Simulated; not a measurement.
{"formula": "Sc5Sb", "space_group": "P-62m", "property": "Mössbauer parameters", "of": {"nucleus": "121Sb"}, "method": {"name": "r²SCAN", "program": "dft", "known_error": "In our tests its isomer shifts missed 16 measured ones by 0.5 mm/s on average, and its quadrupole couplings missed 83 measured ones of various elements, three of them Sb's, by 10% in the median."}, "notes": ["The parameters are for atoms at rest. Velocities are for the γ ray of 37.13 keV. The coupling is eQVzz, for the ground level's tabulated quadrupole moment Q of −543 mb (Stone, IAEA, INDC(NDS)-0833, 2021).", "The hyperfine field rests on the calculated magnetic order, leaves out its orbital and dipolar parts, and isn't given as a value. At Sb in Pd₂MnSb it was 15% too large (Phys. Rev. C 13, OSTI 7362589).", "The isomer shift is against InSb, from the density at the nucleus by a straight line that is fitted to the measured shifts of 16 sites. In our tests that line put InSb itself at +0.47 mm/s, and not at zero. How well it ranks similar crystals hasn't been tested.", "Spin–orbit coupling is left out, which can move the gradients at and beside Sb. In our tests it moved some heavy elements' by next to nothing, and Bi's in Bi₂Se₃ by over half.", "The gradients are those of the magnetic state, whose order, uneven filling of the orbitals or slight distortion can give a site a gradient or an asymmetry that the structure's symmetry forbids.", "A range runs over a site's atoms, which the magnetic state makes differ."], "caution": "The crystal's structure or ground state is in some doubt; see the notes after the results.", "structure": {"cell": {"a": 5.599, "c": 5.16}, "sites": [["Sc", "2c", "1/3", "2/3", 0], ["Sc", "3g", 0.3147, 0, 0.5], ["Sb", "1a", 0, 0, 0]], "relaxed_in": "r²SCAN", "starting_structure": "a calculated one from the Alexandria database"}, "values": {"sites": {"Sb": {"isomer_shift_mm_per_s": {"from": 1.78, "to": 1.83}, "quadrupole_coupling_mm_per_s": {"from": 1.36, "to": 1.97}, "Vzz_1e21_V_per_m2": {"from": -4.5, "to": -3.09}, "asymmetry": 0, "Vzz_axis": "along c", "contact_hyperfine_field_T": null}}}, "ground_state": {"method": "r²SCAN", "program": "dft", "energy_above_hull_meV_per_atom": 119, "magnetic_order": "ferrimagnetic", "kind_of_order_is_decided_in_this_method": false}, "notes_on_the_results": {"notes": ["At Sb the calculation gives a contact hyperfine field of −6.7 to +0.7 T, counted as positive along the crystal's net spin moment.", "By Löwdin's projections, Sb's valence shell holds 1.57 s and 3.95 p electrons, of which the p orbital along the axis of Vzz holds 1.34 electrons, and the two across it 1.30 each on average. These counts move charge from anions to cations, so they compare only between sites with like neighbours, and to about 0.03 electron. In our tests an imbalance of under 0.2 electron followed the gradient poorly. In a few test crystals an s electron was worth about −19 mm/s of shift, and a p electron +1.", "The remaining notes are on the crystal's structure and ground state.", "The magnetic order is undecided, since the lowest states are too close to rank with confidence. DFT often gives a metal weak moments that the real one lacks, so this one's may not be real.", "In its magnetic order, a distortion shifts atoms by up to 0.02 Å, which is averaged out in the structure that is given."]}, "run_times": {"this_property": ["r²SCAN single point with electric field gradients, 2 runs (24 atoms, spin-polarised): 2.8 min (243 k-points) and 5.1 min (576 k-points) on 16 vCPUs (Intel Xeon).", "r²SCAN single point (24 atoms, 243 k-points, spin-polarised): 2.8 min on 16 vCPUs (Intel Xeon).", "Together these used 2.8 vCPU-hours."]}}